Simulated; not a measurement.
{"series": "on hydroxylated α-Al₂O₃(0001), with 15.3 bridging OH per nm²: Al(NMe₂)₃ monomer loses one NMe₂ after another, the first as it arrives from the gas", "what_changes": "the number of ligands already lost", "about": "These values are gathered from the members' own records, and the series may have further members that aren't given here. A pair of members is compared in the methods that have both. The methods disagree on it if two put it in opposite orders, each by more than any stated margin, and it's otherwise too close to tell if one is within that margin. Signs are counted likewise. A percentage is null where the mean size is within the margin. Agreement between methods doesn't show that they're right.", "quantities": [{"quantity": "the reaction energy, in eV", "methods_and_checks": ["Plane-wave PAW DFT on slabs in VASP 6.6.1, with no zero-point terms. A learned potential proposed the structures, r²SCAN+rVV10 converged them, and any other method is a single point on those. This sort of step missed our check against measurements. Against 4 measured apparent activation energies, of silanes with silica's OH and of water with Al–CH₃, with zero-point terms added, r²SCAN+rVV10 was off by 0.27 eV on average (31% of their mean size), and too low in 2. On the same structures the error was 0.26 eV (30%) in HSE06-D3(BJ), 0.28 eV (33%) in rev-vdW-DF2, 0.48 eV (56%) in RPBE. Of 5 differences over 0.3 eV between those cases, r²SCAN+rVV10 had the right sign in 3, and was off by 0.45 eV (55%) on average. One reference was measured in supercritical CO₂, and one is our slope through two measured rates. No barrier of a metal precursor, or on a nitride, was checked. As a rough test of energies, one molecule's ligand exchanges in r²SCAN+rVV10 released this share of a whole cycle's measured heat, which includes the film's condensation: 72% for Al₂O₃. These checks, and any counts of repeated searches, are from calculations in our DFT code, another code. On our DFT code's structures for 81 cases, VASP's barriers and energies differed from that code's by a mean 0.016 eV in r²SCAN+rVV10 (1.4% of their mean size), by 0.009 eV or less in HSE06-D3(BJ) and RPBE (under 1%), and by 0.031 eV in rev-vdW-DF2 (3%). In the 38 quickest of 64 cases that were repeated whole, r²SCAN+rVV10's values differed by a median 0.013 eV (1%). But three of those searches ended with another path or site, and had values up to fourfold, or 1.5 eV, apart. RPBE has no dispersion term, so can put a state that dispersion binds, as it does a large adsorbed molecule, far too high. The methods' agreement is therefore also counted without it."], "members": [{"member": "0", "r²SCAN+rVV10": -2.09, "HSE06-D3(BJ)": -2.26, "rev-vdW-DF2": -1.99, "RPBE": -0.99}, {"member": "1", "note": "Its own record lists a doubt. Its largest rise ends at a product far above its lowest.", "r²SCAN+rVV10": -0.39, "HSE06-D3(BJ)": -0.38, "rev-vdW-DF2": -0.33, "RPBE": -1.15}], "agreement": {"margin": 0.03, "all methods but RPBE": {"on_each_member's_sign": {"agree": 2, "disagree": 0}, "on_each_pair's_order": {"agree": 1, "disagree": 0}}, "all methods": {"on_each_member's_sign": {"agree": 2, "disagree": 0}, "on_each_pair's_order": {"agree": 0, "disagree": 1}}, "HSE06-D3(BJ) against r²SCAN+rVV10": {"on_each_member's_sign": {"agree": 2, "disagree": 0}, "on_each_pair's_order": {"agree": 1, "disagree": 0}, "mean_difference": -0.08, "mean_absolute_difference_as_percent_of_the_mean_size": 7.3, "mean_absolute_difference_in_changes_between_members_as_percent_of_their_mean_size": 10.6}, "rev-vdW-DF2 against r²SCAN+rVV10": {"on_each_member's_sign": {"agree": 2, "disagree": 0}, "on_each_pair's_order": {"agree": 1, "disagree": 0}, "mean_difference": 0.08, "mean_absolute_difference_as_percent_of_the_mean_size": 6.5, "mean_absolute_difference_in_changes_between_members_as_percent_of_their_mean_size": 2.4}, "RPBE against r²SCAN+rVV10": {"on_each_member's_sign": {"agree": 2, "disagree": 0}, "on_each_pair's_order": {"agree": 0, "disagree": 1}, "mean_difference": 0.17, "mean_absolute_difference_as_percent_of_the_mean_size": 75.0, "mean_absolute_difference_in_changes_between_members_as_percent_of_their_mean_size": 109.4}}}]}